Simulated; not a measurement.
{"formula": "RbCuPdF5", "space_group": "Pnma", "property": "dielectric response", "method": {"name": "r²SCAN finite displacements for the vibrations and the Born charges, by forces and Berry phases, and HSE06 perturbation theory for the electronic permittivity, at 0 K, in its magnetic order", "program": "dft", "known_error": "In our tests of this method on magnetic insulators in which HSE06 gave a value, most of them with a U, the electronic permittivity was typically 5% from the measured one (12 crystals, whose mean errors reached 10%), and the static one typically 7% (15, many measured at room temperature, whose mean errors reached 21%)."}, "notes": ["Perturbation theory here doesn't take r²SCAN with spin, so the electronic permittivity is HSE06's, on the same structure.", "The indices and the reflectance, at normal incidence, hold well below the gap and above the vibrations, and the polarisability is by Clausius and Mossotti's relation. A single permittivity is a mean over directions, and the single index and the reflectance follow from the mean electronic permittivity. The principal indices are listed lowest first, and the birefringence is their spread.", "Tensors have x along a and y in the plane of a and b, and a Born tensor is that of the atom at its site's listed position, with a row for each direction of the field. An element's sites are numbered in the structure's order.", "The listed frequencies are harmonic, at Γ and transverse, with each degenerate set given once. Stability away from Γ wasn't calculated.", "The remaining notes are on the crystal's structure and ground state.", "r²SCAN can choose the wrong magnetic order, or give one to a crystal that really has none."], "caution": "Some of these results are doubtful; see the notes after them.", "values": {"static_permittivity": 5.69, "electronic_permittivity": 2.51, "ionic_permittivity": 3.17, "refractive_index": 1.59, "principal_refractive_indices": [1.534, 1.602, 1.618], "birefringence": 0.084, "reflectance_below_the_gap": 0.051, "electronic_polarisability_Å3_per_formula_unit": 9.67, "static_permittivity_tensor": [[5.24, 0, 0], [0, 5.56, 0], [0, 0, 6.25]], "electronic_permittivity_tensor": [[2.35, 0, 0], [0, 2.62, 0], [0, 0, 2.57]], "born_charges_e": [{"site": "Rb", "mean": 1.3, "tensor": [[1.24, 0, 0.13], [0, 1.46, 0], [0.01, 0, 1.2]]}, {"site": "Cu", "mean": 2.22, "tensor": [[2.03, -0.03, -0.02], [-0.29, 2.47, -0.12], [0.52, -0.19, 2.16]]}, {"site": "Pd", "mean": 1.66, "tensor": [[0.52, 0, -0.31], [0, 2.4, 0], [-0.04, 0, 2.06]]}, {"site": "F1", "mean": -1.1, "tensor": [[-0.63, 0, 0.04], [0, -1.78, 0], [-0.03, 0, -0.87]]}, {"site": "F2", "mean": -1.01, "tensor": [[-0.69, -0.17, 0.22], [0.01, -1.28, 0.61], [0.07, 0.64, -1.06]]}, {"site": "F3", "mean": -1.03, "tensor": [[-0.89, 0.12, 0.18], [0.23, -0.99, -0.52], [0.36, -0.6, -1.21]]}], "infrared_active_frequencies_cm-1": [46, 67, 68, 78, 87, 88, 89, 99, 104, 105, 114, 146, 149, 153, 176, 181, 182, 195, 201, 204, 226, 231, 237, 241, 251, 267, 274, 358, 364, 387, 390, 393, 468, 485, 498, 510, 515, 518, 527], "permittivity_that_each_adds": [0.0, 0.05, 0.6, 0.48, 0.05, 0.09, 0.27, 0.0, 0.05, 0.01, 0.14, 0.02, 0.03, 0.01, 0.08, 0.01, 0.12, 0.0, 0.28, 0.05, 0.0, 0.0, 0.01, 0.04, 0.03, 0.03, 0.0, 0.06, 0.02, 0.0, 0.0, 0.08, 0.0, 0.35, 0.15, 0.01, 0.05, 0.0, 0.01], "other_optical_frequencies_cm-1": [39, 47, 55, 63, 68, 75, 78, 80, 81, 85, 93, 94, 95, 104, 109, 130, 134, 134, 138, 139, 152, 163, 164, 166, 170, 172, 189, 196, 200, 226, 228, 231, 244, 255, 266, 272, 273, 276, 341, 344, 379, 380, 396, 436, 449, 466, 475, 487, 505, 508, 515, 520, 550, 552], "highest_polar_longitudinal_frequency_cm-1": 579}, "structure": {"cell": {"a": 6.243, "b": 7.164, "c": 10.801}, "sites": [["Rb", "4c", 0.0292, 0.25, 0.3509], ["Cu", "4a", 0, 0, 0], ["Pd", "4c", 0.1958, 0.25, 0.6989], ["F", "4c", 0.0315, 0.25, 0.0615], ["F", "8d", 0.1659, 0.0501, 0.8218], ["F", "8d", 0.2205, 0.056, 0.567]], "relaxed_in": "r²SCAN", "starting_structure": "a calculated one from the Materials Project"}, "ground_state": {"method": "r²SCAN", "program": "dft", "energy_above_hull_meV_per_atom": 11, "magnetic_order": "antiferromagnetic"}, "notes_on_the_results": {"notes": ["Of the 3.17 that the ions add to the mean permittivity, 0.60 comes from the vibration at 68 cm⁻¹ (kinetic energy 74% Rb and 12% Pd), 0.48 from that at 78 cm⁻¹ (73% Rb and 12% Pd) and 0.35 from that at 485 cm⁻¹ (75% F, 14% Pd and 12% Cu). The polar vibrations' mean frequency, weighted by what each adds and taken over inverse squares, is 102 cm⁻¹.", "The lowest optical vibration's kinetic energy is 44% Pd, 33% F and 23% Rb, and the highest one's 84% F and 16% Pd.", "Where the gap without exact exchange is narrow or closed, as it is here, HSE06's electronic permittivity can be far off.", "The structure's symmetry forbids piezoelectricity.", "For comparison, the crystal was relaxed again and calculated wholly in PBEsol, with a U of 7 eV on Cu. Its volume there is 0.4% larger. Its gap on the k-mesh is then 0.64 eV. That gives a mean electronic permittivity of 3.13 and a static one of 7.12, with the lowest vibration at 28 cm⁻¹. That relaxation, and any run in PBEsol with phonons or Berry phases, count in this record's times, but not in its values.", "The remaining notes are on the crystal's structure and ground state.", "Without a U, the gap in r²SCAN of a compound with moments on an open d shell can be several times too narrow."]}, "run_times": {"this_property": ["r²SCAN finite-difference Γ-point phonons with their ground state (32 atoms, 90 k-points, spin-polarised): 63 min on 16 vCPUs (Intel Xeon).", "r²SCAN single point with Berry-phase polarisation, 28 runs (32 atoms, 144 k-points, spin-polarised): 2.0 to 8.4 min each on 16 vCPUs (Intel Xeon), summing to 99 min.", "HSE06 single point (32 atoms, 18 k-points, spin-polarised): 2.4 min on 16 vCPUs (Intel Xeon).", "HSE06 DFPT permittivity and Born charges with their ground state (32 atoms, 18 k-points, further k-points of its own for the field's response, spin-polarised): 32 min on 32 vCPUs (Intel Xeon).", "PBEsol+U single point, 2 runs (32 atoms, 24 k-points, spin-polarised): 32 to 62 s each on 4 vCPUs (Intel Xeon).", "PBEsol+U single point, 2 runs (32 atoms, spin-polarised): 36 s (90 k-points) and 66 s (128 k-points) on 16 vCPUs (Intel Xeon).", "PBEsol+U search for the lowest filling of the orbitals (32 atoms, 8 k-points, spin-polarised, light settings): 2.1 min on 4 vCPUs (Intel Xeon).", "PBEsol+U relaxation (32 atoms, 36 k-points, spin-polarised, 8 steps): 66 s on 16 vCPUs (Intel Xeon).", "PBEsol+U single point with band energies, 2 runs (32 atoms, 90 k-points, spin-polarised): 27 s (bands at 5 k-points) and 2.1 min (bands at 100 k-points) on 16 vCPUs (Intel Xeon).", "PBEsol+U DFPT Γ-point phonons, permittivity and Born charges with their ground state (32 atoms, 90 k-points, further k-points of its own for the field's response, spin-polarised): 37 min on 16 vCPUs (Intel Xeon).", "Together these used 72 vCPU-hours."]}}